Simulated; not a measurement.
{"series": "W on Si's site in 4H-SiC, at each charge, as a scatterer of heat", "what_changes": "the charge", "about": "These values are gathered from the members' own records, and the series may have further members that aren't given here. A pair of members is compared in the methods that have both. The methods disagree on it if two put it in opposite orders, each by more than any stated margin, and it's otherwise too close to tell if one is within that margin. Signs are counted likewise. A percentage is null where the mean size is within the margin. Agreement between methods doesn't show that they're right.", "quantities": [{"quantity": "the thermal resistivity that 1e20 defects per cm³ add at 300 K, in m K/kW", "methods_and_checks": ["Each value is from VASP's force constants in that method, our T-matrix for one defect, and phono3py's Boltzmann equation, with our own sum over the three lowest branches. HSE06 and PBEsol take part of their force constants from r²SCAN, so the three aren't independent. Scattering by free carriers is left out, and for dopants that give them the measured added resistivity is typically four times r²SCAN's. For other impurities r²SCAN's is typically off by a factor of 1.6, either way. Both missed our pass mark of 1.5. Defects nearly always lower the conductivity, so the tally of signs says little here."], "members": [{"member": "a charge of +2", "note": "It's at 2a (0, 0, 0).", "r²SCAN": 6.25, "HSE06": 6.1, "PBEsol": 6.63}, {"member": "a charge of +1", "note": "It's rough in r²SCAN, for a reason that its own record gives. It's at 2a (0, 0, 0).", "r²SCAN": 6.63}, {"member": "a charge of 0", "note": "It's at 2a (0, 0, 0).", "r²SCAN": 5.43, "HSE06": 5.33, "PBEsol": 5.93}], "agreement": {"all methods": {"on_each_member's_sign": {"agree": 2, "disagree": 0}, "on_each_pair's_order": {"agree": 1, "disagree": 0}}, "HSE06 against r²SCAN": {"on_each_member's_sign": {"agree": 2, "disagree": 0}, "on_each_pair's_order": {"agree": 1, "disagree": 0}, "mean_difference": -0.125, "mean_absolute_difference_as_percent_of_the_mean_size": 2.1, "mean_absolute_difference_in_changes_between_members_as_percent_of_their_mean_size": 6.1}, "PBEsol against r²SCAN": {"on_each_member's_sign": {"agree": 2, "disagree": 0}, "on_each_pair's_order": {"agree": 1, "disagree": 0}, "mean_difference": 0.44, "mean_absolute_difference_as_percent_of_the_mean_size": 7.5, "mean_absolute_difference_in_changes_between_members_as_percent_of_their_mean_size": 14.6}}}, {"quantity": "the fall in the conductivity, as a mean over directions, at 300 K with 1e20 defects per cm³, in per cent", "methods_and_checks": ["Each value is from VASP's force constants in that method, our T-matrix for one defect, and phono3py's Boltzmann equation, with our own sum over the three lowest branches. HSE06 and PBEsol take part of their force constants from r²SCAN, so the three aren't independent. Scattering by free carriers is left out, and for dopants that give them the measured added resistivity is typically four times r²SCAN's. For other impurities r²SCAN's is typically off by a factor of 1.6, either way. Both missed our pass mark of 1.5. Defects nearly always lower the conductivity, so the tally of signs says little here."], "members": [{"member": "a charge of +2", "note": "It's at 2a (0, 0, 0).", "r²SCAN": 72.0, "HSE06": 73.5, "PBEsol": 73.3}, {"member": "a charge of +1", "note": "It's rough in r²SCAN, for a reason that its own record gives. It's at 2a (0, 0, 0).", "r²SCAN": 73.2}, {"member": "a charge of 0", "note": "It's at 2a (0, 0, 0).", "r²SCAN": 69.1, "HSE06": 70.8, "PBEsol": 71.1}], "agreement": {"margin": 1.0, "all methods": {"on_each_member's_sign": {"agree": 2, "disagree": 0}, "on_each_pair's_order": {"agree": 1, "disagree": 0}}, "HSE06 against r²SCAN": {"on_each_member's_sign": {"agree": 2, "disagree": 0}, "on_each_pair's_order": {"agree": 1, "disagree": 0}, "mean_difference": 1.6, "mean_absolute_difference_as_percent_of_the_mean_size": 2.3, "mean_absolute_difference_in_changes_between_members_as_percent_of_their_mean_size": 6.9}, "PBEsol against r²SCAN": {"on_each_member's_sign": {"agree": 2, "disagree": 0}, "on_each_pair's_order": {"agree": 1, "disagree": 0}, "mean_difference": 1.65, "mean_absolute_difference_as_percent_of_the_mean_size": 2.3, "mean_absolute_difference_in_changes_between_members_as_percent_of_their_mean_size": 24.1}}}, {"quantity": "the guest's mean stiffness against being moved alone, as a change in per cent from that of the atom that it replaces", "methods_and_checks": ["Each value is from VASP's force constants in that method, our T-matrix for one defect, and phono3py's Boltzmann equation, with our own sum over the three lowest branches. HSE06 and PBEsol take part of their force constants from r²SCAN, so the three aren't independent. Scattering by free carriers is left out, and for dopants that give them the measured added resistivity is typically four times r²SCAN's. For other impurities r²SCAN's is typically off by a factor of 1.6, either way. Both missed our pass mark of 1.5."], "members": [{"member": "a charge of +2", "note": "It's at 2a (0, 0, 0).", "r²SCAN": 47.0, "HSE06": 48.0, "PBEsol": 48.0}, {"member": "a charge of +1", "note": "It's rough in r²SCAN, for a reason that its own record gives. It's at 2a (0, 0, 0).", "r²SCAN": 17.0}, {"member": "a charge of 0", "note": "It's at 2a (0, 0, 0).", "r²SCAN": -4.0, "HSE06": -5.0, "PBEsol": -3.0}], "agreement": {"margin": 2.0, "all methods": {"on_each_member's_sign": {"agree": 2, "disagree": 0}, "on_each_pair's_order": {"agree": 1, "disagree": 0}}, "HSE06 against r²SCAN": {"on_each_member's_sign": {"agree": 2, "disagree": 0}, "on_each_pair's_order": {"agree": 1, "disagree": 0}, "mean_difference": 0.0, "mean_absolute_difference_as_percent_of_the_mean_size": 3.9, "mean_absolute_difference_in_changes_between_members_as_percent_of_their_mean_size": 3.9}, "PBEsol against r²SCAN": {"on_each_member's_sign": {"agree": 2, "disagree": 0}, "on_each_pair's_order": {"agree": 1, "disagree": 0}, "mean_difference": 1.0, "mean_absolute_difference_as_percent_of_the_mean_size": 3.9, "mean_absolute_difference_in_changes_between_members_as_percent_of_their_mean_size": 0.0}}}]}